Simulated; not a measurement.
{"formula": "Ni2PdPt3", "space_group": "P4/mmm", "property": "optical response and colour of a metal", "method": {"name": "r²SCAN", "program": "dft", "known_error": "In our tests on 21 metals, its reflectance near 633 nm missed the measured one by 4 percentage points in the median, but by 19 to 28 in copper, TiN and AuAl₂, and in an earlier test by 38 in VN."}, "notes": ["The spectrum is that of independent particles, without local fields or spin–orbit coupling. The free electrons' damping isn't calculated, but taken as 0.1 eV. The transitions between bands are smeared by 0.1 eV, and their lifetimes, which would smooth peaks and dips, are left out.", "A reflectance is a flat surface's at normal incidence, and the colour is that of its mirror reflection in daylight. They and ε are means over polarisations. The film is free-standing and has that mean ε, and the sunlight is AM1.5G. The sphere is far smaller than the wavelength, and a value for a range is a mean over photon energy.", "These are the figures of the magnetic order that is given, and can change much with that order. The plasma energy and colour can be far off if the moments are false.", "The lowest plasmon is taken as the first energy at which ε₁ rises through zero with an ε₂ under 2, or under 5 if that zero is sharp. The strongest peak of energy loss can lie far higher. Over 8 eV ε₁ often grazes zero, so the plasmon can be many eV wide, and another zero could have counted. Its energy hasn't been tested against measurement.", "The remaining notes are on the crystal's structure and ground state.", "r²SCAN can give a metal moments that are too large, or that the real one lacks, and can choose the wrong order."], "values": {"unscreened_plasma_energy_of_free_electrons_eV": 6.77, "least_unscreened_plasma_energy_over_polarisations_eV": 5.89, "polarisation_of_plasmon_and_onset": "across c", "lowest_plasmon_eV": 22.62, "interband_onset_eV": null, "reflectance_percent": {"450 nm": 66, "550 nm": 68, "633 nm": 72, "650 nm": 73}, "permittivity_at_633_nm": {"ε1": -17, "ε2": 21}, "interband_ε2": {"0.5 eV": 114, "0.75 eV": 69, "1 eV": 45, "1.25 eV": 35, "1.5 eV": 29, "2 eV": 20, "3 eV": 12, "5 eV": 4.9}, "plasmonic_quality_−ε1/ε2_at_633_nm": 0.81, "colour_CIELAB": {"L*": 87, "a*": 1, "b*": 3, "C*": 3}, "sunlight_absorbed_by_an_opaque_piece_percent": 25, "daylight_through_a_10_nm_film_percent": 20, "width_of_hyperbolic_range_eV": 0.0, "absorption_of_a_small_sphere_in_water_um2_per_um3": {"400 to 700 nm": 14, "700 to 1350 nm": 2.7}, "mean_interband_ε2_from_800_to_2500_nm": 53}, "structure": {"cell": {"a": 2.734, "c": 11.075}, "sites": [["Ni", "2g", 0, 0, 0.3395], ["Pd", "1a", 0, 0, 0], ["Pt", "1d", 0.5, 0.5, 0.5], ["Pt", "2h", 0.5, 0.5, 0.184]], "relaxed_in": "r²SCAN", "starting_structure": "a calculated one from the Alexandria database"}, "ground_state": {"method": "r²SCAN", "program": "dft", "energy_above_hull_meV_per_atom": 4, "magnetic_order": "ferromagnetic"}, "notes_on_the_results": {"notes": ["The free electrons' plasma energy is 6.77 eV (7.2 across c and 5.9 along c). The plasmon is given for light polarised across c, where the crystal conducts best. That polarisation's ε₁ first rises through zero at 7.84 eV, but with an ε₂ of 3.0 that is too damped to count as a plasmon. With such a loss a zero counts only if its width is under a fifth of its energy, and this one's width is 4.05 eV. The lowest zero that is sharp, or has little loss, is the plasmon at 22.62 eV.", "For light polarised across c, the ε₂ of the transitions between bands is already over 1 at 0.3 eV, the lowest energy that is looked at, so no onset is given. A clear window, in which it stays under 1 just above the plasmon, is looked for only where the plasmon lies under 5 eV.", "The absorption of a small sphere of it in water has no strong, clear peak between 0.5 and 5 eV, but rises to 105 μm² per μm³ by 5 eV. The sphere's plasmon needs ε₁ near −3.5 and a small ε₂.", "From 7.24 eV to 7.84 eV, ε₁ is negative for one polarisation and positive for another, and that is the widest of several such stretches. But to count as hyperbolic it has to be larger in size than ε₂ in both, and no such range is 0.05 eV wide. Within that stretch it comes nearest at 7.62 eV, where ε is −0.32 + 3.1i across c and 0.34 + 3.2i along c."]}, "run_times": {"this_property": ["r²SCAN single point with independent-particle optics (6 atoms, 1,296 k-points, 57 empty bands, k·p interpolation between the k-points, spin-polarised): 69 min on 4 vCPUs (AMD EPYC)."]}}